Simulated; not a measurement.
{"formula": "Sr11Ca3", "space_group": "Immm", "property": "magnetic ground state among collinear orders", "method": {"name": "r²SCAN", "program": "dft", "known_error": "On metals with no moment on V to Ni or in an f shell in our tests, it told rightly whether a magnet has a net moment or is an antiferromagnet in 4 of 7, gave moments to 7 of 18 that have no magnetic order, and made weak magnets' moments several times too large. Its competing phases and elements may have used any of our builds. Put on one zero, their energies agreed within 0.13 meV per atom in nine of ten, but about one magnetic run in fifty ended in another state."}, "notes": ["The moments are spins alone, and a site's is that within a sphere whose radius is about 0.4 of its atom's shortest bond.", "A label such as Sr3 counts that element's sites, in the structure's order."], "caution": "Some of these results are doubtful; see the notes after them.", "values": {"magnetic_order": "antiferromagnetic", "kind_of_order_is_decided_in_this_method": true, "net_moment_μB_per_formula_unit": 0.0}, "structure": {"cell": {"a": 4.171, "b": 18.034, "c": 20.462}, "sites": [["Sr", "2a", 0, 0, 0], ["Sr", "4h", 0, 0.2674, 0.5], ["Sr", "8l", 0, 0.1068, 0.3537], ["Sr", "8l", 0, 0.1922, 0.1722], ["Ca", "2d", 0.5, 0, 0.5], ["Ca", "4j", 0.5, 0, 0.1932]], "relaxed_in": "r²SCAN", "starting_structure": "a calculated one from the Alexandria database"}, "ground_state": {"method": "r²SCAN", "program": "dft", "energy_above_hull_meV_per_atom": 64}, "notes_on_the_results": {"notes": ["By their coarse meshes of k-points, the list's energies can be several meV off.", "Spins are parallel out to 5.68 Å, and opposed in all of the Sr3–Sr3 pairs at 5.99 Å and in all at 7.00 Å. The spins form alternating (001) layers, 4.2 to 6.0 Å apart. DFT often gives a metal weak moments that the real one lacks, so this one's may not be real.", "This is the lowest state found from seven collinear starts. The list's distances and energies, per magnetic atom, are from rougher runs with fewer k-points, on the structure relaxed from parallel spins. With the two compared states relaxed and with the full k-points, this state lies 18.2 meV per magnetic atom below the state that is the list's zero. Most of the moment lies outside the spheres of the atoms that count as magnetic, so these energies aren't couplings between those atoms' spins. The atoms that count as magnetic here are 4/11 of the Sr."]}}